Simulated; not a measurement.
{"formula": "SrPdAl3", "space_group": "Pnma", "property": "Bader charges", "method": {"name": "r²SCAN, with Bader's analysis of the density", "program": "our DFT code", "known_error": "In our tests on over 100 crystals, our DFT code's and VASP's mean charges of an element differed by 0.01 e in the median, and by about 0.3 e at most, in perchlorates, where our DFT code's match a calculation with all the electrons."}, "notes": ["Sites are numbered by element in the order of the structure's list, and are given only where an element's atoms differ by 0.05 e or more.", "A Bader charge is not an oxidation state: in a salt it's usually smaller, and in an alloy it also counts how the atoms share the space.", "Our own script averages the atoms' charges, and gives any maximum of the density on a bond between two like atoms of a non-metal or metalloid to those atoms.", "Electrons between the atoms, as in an electride, count as an atom's unless the density has a maximum there."], "caution": "The crystal's structure or ground state is in some doubt; see the notes after the results.", "structure": {"cell": {"a": 8.435, "b": 4.28, "c": 11.359}, "sites": [["Sr", "4c", 0.1791, 0.25, 0.0086], ["Pd", "4c", 0.1114, 0.25, 0.3599], ["Al", "4c", 0.0555, 0.25, 0.5876], ["Al", "4c", 0.3521, 0.25, 0.7261], ["Al", "4c", 0.3844, 0.25, 0.2737]], "relaxed_in": "r²SCAN", "starting_structure": "a calculated one from the Alexandria database"}, "values": {"mean_charges_e": {"Sr": 1.25, "Pd": -3.32, "Al": 0.69}, "charges_of_unlike_sites_e": {"Al1": 0.95, "Al2": 0.27, "Al3": 0.84}, "mean_basin_volumes_Å3": {"Sr": 19.5, "Pd": 33.4, "Al": 16.5}}, "ground_state": {"method": "r²SCAN", "program": "our DFT code", "energy_above_hull_meV_per_atom": 45, "magnetic_order": "none"}, "notes_on_the_results": {"notes": ["The remaining notes are on the crystal's structure and ground state.", "Another structure of this formula, one built by analogy with a form of SrPdGa₃, in space group Cmcm, lies 32 meV per atom below the crystal."]}, "run_times": {"this_property": ["Our DFT code, r²SCAN single point with Bader charges (20 atoms, 240 k-points): 26 s on 16 vCPUs (Intel Xeon)."]}}